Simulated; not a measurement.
{"material": "amorphous SiO₂/largely crystalline HfO₂ with an oxide layer of 75% Al and 25% Nb", "family": "dipole layers between amorphous silica and largely crystalline hafnia", "design": {"dopant": "Nb", "codopant": "Al", "share": 75}, "added_cations_1e14_per_cm2": {"Al": 5.44, "Nb": 1.81}, "method": "Learned potentials made this structure. NEP89 quenched the two films, and PET-MAD relaxed them, and then, with every mass set to 25 u, melted the middle of the stack at 5000 K, held it at 3200 K for 4.5 ps, cooled it to 1400 K in 9 ps and then to 100 K, and relaxed it. r²SCAN at 500 eV (PAW, Γ point, dipole correction) then relaxed it for up to 12 steps, towards 0.12 eV/Å. Atoms tagged 0 stayed where the potentials put them, and those tagged 2 moved as one body. The undoped stacks' and crystalline oxides' values were calculated beforehand in the DFT code, with the same PAW files. A threshold shift is the vacuum step of a blank, which is the same stack with a layer of HfO₂, less this stack's.", "check_against_measurements": "This method missed its check: for six elements, differences between mean shifts were 0.32 V off, where 0.25 was allowed and predicting no change gives 0.44. That supports a large change's direction, and not its size. The other quantities are unchecked. Measured with Al alone, in other stacks: +40 mV for each 10¹⁴/cm² (Suarez-Segovia et al., IEEE Electron Device Letters), and +0.12 V for 0.56 nm of its oxide (Zheng et al., IEEE Transactions on Electron Devices, 2022). No measured shift was compared for Nb.", "limits": "There is no silicon channel, gate metal or fixed charge, and the layer was put at the interface by hand. The potentials have no explicit long-range electrostatics. PET-MAD's energies favour large dipoles more than r²SCAN's do, so it probably exaggerates differences between layers. The slab's free faces can set its gap. The melt's height is fixed by an assumed volume for each oxide, which the added thickness mostly repeats.", "note": "This is one small glass. Its step scatters from glass to glass by 0.6 to 1.2 V, depending on the layer, so only the mean of many is a prediction. A state's shares are as the DFT code divides it among the atoms, and another division would give other shares.", "zero_of_the_shifts": "The blank only adds HfO₂ to HfO₂, which should shift nothing, yet its vacuum step lies 0.26 ± 0.05 V from that of the stack with no layer, for an unknown cause. So the zero of these shifts is unsure by about that much, and those from the blank were mostly more negative than the measured ones.", "threshold_shift_of_all_cells_V": {"mean": 0.291, "standard_error": 0.074, "cells": 128, "mean_from_the_stack_with_no_layer": 0.556}, "r2SCAN": {"vacuum_step_hafnia_less_silica_eV": -1.351, "slab_gap_eV": 3.012, "highest_filled_state_shares": {"Si": 0.0, "O": 0.95, "Hf": 0.05, "Al": 0.0, "Nb": 0.0}, "lowest_empty_state_shares": {"Si": 0.01, "O": 0.32, "Hf": 0.06, "Al": 0.01, "Nb": 0.61}, "threshold_shift_V": -0.514, "largest_force_left_eV_per_angstrom": 0.111, "dopants": {"Al": {"effective_coordination_number": 4.29, "oxygen_bond_angstrom": 1.808, "share_of_its_oxygens_on_Si": 0.56, "share_of_its_oxygens_on_Hf": 0.56}, "Nb": {"effective_coordination_number": 4.59, "oxygen_bond_angstrom": 1.925, "share_of_its_oxygens_on_Si": 0.55, "share_of_its_oxygens_on_Hf": 0.45}}, "Si_O_Si_bridges": 39, "oxygens_on_one_Si": 18, "O_O_bonds": 0}, "structure_from_the_learned_potentials": {"cell_angstrom": [10.5, 10.5, 29.0], "elements": "Si O O O O Si O Si O O O O O O O O Si O O O O Si Si O Si Si Si Si O O O O O O O O O Si O O O Si Si O O O Si O Si Si Si Si O O Si O O O O O O O Si Si O O Si Si O Si O O O O O O O Hf O O O O O O Hf Hf Hf Hf Hf Hf Hf O O Hf Hf Hf Hf Hf Hf Hf Hf Hf Hf O O O O O Hf O O O Hf O O Hf O O O O O O O O O O O O O Hf O O Hf O O O O O Hf O O O O O O Al O O O O O O O Al O Al Al O Al Nb Al O O O O Nb", "tags": "0000011001100101111111111000100010000001101111100111010010010100111111102211121211121211122221211111122122122111212211122212221222112222111221121111111111111111111111", "positions_angstrom": [[9.438, 1.567, 7.489], [3.667, 6.087, 7.649], [10.252, 8.343, 5.869], [7.912, 2.169, 7.642], [0.241, 3.894, 8.77], [10.3, 6.546, 12.096], [7.374, 9.896, 12.2], [0.986, 3.529, 7.397], [6.335, 0.138, 7.404], [7.203, 6.129, 11.716], [5.076, 9.902, 13.692], [3.45, 8.221, 9.172], [4.907, 9.695, 5.512], [0.402, 0.761, 18.198], [9.073, 8.654, 8.368], [4.299, 3.913, 14.978], [9.708, 7.344, 15.106], [9.879, 0.002, 11.086], [8.274, 3.922, 9.838], [2.537, 9.096, 13.867], [10.192, 5.12, 11.282], [6.314, 7.103, 10.782], [8.572, 0.475, 11.97], [9.281, 6.597, 13.579], [9.684, 4.745, 9.734], [6.342, 1.71, 7.759], [2.511, 9.424, 8.582], [1.383, 8.343, 6.072], [1.265, 2.469, 13.563], [2.467, 2.821, 7.52], [5.47, 8.047, 7.452], [5.261, 2.635, 6.943], [3.122, 0.793, 12.626], [9.355, 0.16, 6.709], [1.267, 4.969, 6.723], [10.402, 2.577, 6.633], [9.43, 6.233, 9.109], [3.481, 10.419, 5.924], [10.253, 1.352, 8.883], [1.692, 10.214, 9.715], [5.322, 6.459, 9.658], [2.72, 5.62, 6.402], [6.699, 1.668, 15.341], [6.149, 3.542, 11.501], [6.148, 2.151, 9.33], [5.458, 8.186, 11.662], [0.65, 2.584, 15.038], [7.583, 8.795, 6.124], [6.082, 9.27, 6.588], [3.509, 10.348, 13.89], [6.177, 9.014, 12.869], [8.953, 7.672, 9.646], [2.229, 6.995, 5.638], [1.306, 1.901, 11.018], [9.071, 9.065, 6.78], [2.196, 9.582, 5.354], [3.377, 3.298, 12.266], [1.453, 8.596, 7.678], [3.56, 4.339, 5.736], [7.398, 7.933, 9.926], [3.37, 10.364, 7.564], [9.768, 7.729, 11.094], [4.518, 7.212, 8.461], [3.714, 2.834, 6.423], [7.99, 1.732, 11.169], [9.087, 6.518, 16.38], [2.232, 2.107, 12.33], [7.161, 2.863, 10.404], [1.913, 2.612, 16.128], [0.511, 0.738, 10.176], [9.012, 0.521, 19.794], [3.457, 1.497, 5.493], [0.235, 9.779, 21.62], [3.739, 2.006, 21.828], [10.182, 3.606, 17.743], [1.956, 9.12, 20.004], [3.3, 0.653, 18.155], [7.238, 0.533, 23.209], [3.88, 3.163, 17.762], [7.233, 9.779, 21.622], [5.695, 9.549, 17.844], [7.542, 3.932, 17.894], [3.462, 8.051, 18.206], [5.485, 6.94, 23.64], [4.977, 5.912, 15.416], [3.737, 0.532, 23.207], [1.888, 7.297, 17.243], [7.21, 9.935, 19.434], [5.386, 7.271, 18.252], [1.986, 8.37, 22.104], [8.986, 3.124, 22.124], [8.984, 4.498, 23.593], [1.987, 1.683, 23.644], [0.059, 9.644, 19.515], [5.486, 8.37, 22.104], [9.008, 2.078, 18.474], [8.588, 4.41, 16.176], [5.302, 1.835, 18.476], [7.312, 5.003, 19.559], [3.736, 4.543, 19.216], [3.872, 9.657, 19.496], [7.235, 5.79, 23.219], [3.735, 5.79, 23.218], [5.529, 8.47, 20.016], [8.985, 6.939, 23.639], [5.484, 9.744, 23.571], [8.168, 9.027, 17.665], [1.984, 4.498, 23.593], [5.487, 3.122, 22.125], [1.777, 9.363, 16.599], [5.229, 5.499, 13.312], [2.047, 3.516, 19.986], [0.235, 5.789, 23.217], [6.118, 2.224, 13.916], [3.734, 4.53, 21.639], [0.237, 0.533, 23.207], [9.004, 3.33, 20.021], [7.213, 1.219, 18.265], [5.328, 5.777, 19.705], [0.235, 4.531, 21.638], [5.486, 4.498, 23.593], [7.236, 4.532, 21.638], [5.959, 7.56, 16.26], [0.236, 2.008, 21.829], [8.989, 9.742, 23.572], [1.985, 6.939, 23.638], [5.366, 0.525, 19.949], [3.736, 7.254, 21.822], [0.235, 7.253, 21.821], [8.986, 8.369, 22.104], [6.801, 7.904, 13.87], [1.891, 5.664, 18.493], [1.988, 3.122, 22.124], [8.987, 1.682, 23.646], [7.236, 7.253, 21.821], [7.238, 2.008, 21.83], [7.184, 5.212, 14.905], [7.296, 6.722, 18.488], [0.346, 4.549, 19.395], [5.489, 1.682, 23.646], [1.987, 9.745, 23.573], [5.472, 3.298, 19.854], [8.897, 8.492, 19.971], [3.731, 9.778, 21.619], [9.348, 8.892, 15.039], [3.769, 2.613, 16.013], [9.33, 5.866, 19.339], [0.805, 7.176, 15.347], [3.294, 0.786, 15.261], [0.063, 1.087, 15.58], [7.309, 0.084, 15.436], [9.101, 0.892, 13.414], [4.491, 5.632, 17.349], [6.808, 9.145, 16.497], [1.248, 6.8, 12.707], [2.069, 7.468, 14.084], [8.95, 7.412, 18.326], [10.173, 3.841, 15.091], [7.338, 6.284, 13.445], [5.07, 3.663, 13.044], [9.156, 0.11, 14.922], [8.021, 2.452, 15.83], [3.212, 6.807, 15.273], [0.208, 7.995, 18.171], [5.423, 1.806, 16.348], [1.827, 0.597, 16.889]]}, "structure_after_r2SCAN": {"cell_angstrom": [10.5, 10.5, 29.0], "elements": "Si O O O O Si O Si O O O O O O O O Si O O O O Si Si O Si Si Si Si O O O O O O O O O Si O O O Si Si O O O Si O Si Si Si Si O O Si O O O O O O O Si Si O O Si Si O Si O O O O O O O Hf O O O O O O Hf Hf Hf Hf Hf Hf Hf O O Hf Hf Hf Hf Hf Hf Hf Hf Hf Hf O O O O O Hf O O O Hf O O Hf O O O O O O O O O O O O O Hf O O Hf O O O O O Hf O O O O O O Al O O O O O O O Al O Al Al O Al Nb Al O O O O Nb", "tags": "0000011001100101111111111000100010000001101111100111010010010100111111102211121211121211122221211111122122122111212211122212221222112222111221121111111111111111111111", "positions_angstrom": [[9.438, 1.567, 7.489], [3.667, 6.087, 7.649], [10.252, 8.343, 5.869], [7.912, 2.169, 7.642], [0.241, 3.894, 8.77], [10.277, 6.503, 12.027], [7.333, 9.908, 12.066], [0.986, 3.529, 7.397], [6.335, 0.138, 7.404], [7.201, 6.087, 11.649], [5.077, 9.848, 13.613], [3.45, 8.221, 9.172], [4.907, 9.695, 5.512], [0.362, 0.62, 18.009], [9.073, 8.654, 8.368], [4.26, 3.795, 14.818], [9.695, 7.279, 14.978], [9.868, -0.041, 11.035], [8.245, 3.934, 9.738], [2.539, 9.02, 13.707], [10.145, 5.069, 11.248], [6.306, 7.06, 10.734], [8.553, 0.468, 11.875], [9.267, 6.528, 13.482], [9.665, 4.735, 9.696], [6.342, 1.71, 7.759], [2.511, 9.424, 8.582], [1.383, 8.343, 6.072], [1.322, 2.405, 13.46], [2.467, 2.821, 7.52], [5.47, 8.047, 7.452], [5.261, 2.635, 6.943], [3.14, 0.726, 12.471], [9.355, 0.16, 6.709], [1.267, 4.969, 6.723], [10.402, 2.577, 6.633], [9.43, 6.233, 9.109], [3.481, 10.419, 5.924], [10.253, 1.352, 8.883], [1.689, 10.19, 9.716], [5.311, 6.412, 9.628], [2.72, 5.62, 6.402], [6.673, 1.559, 15.156], [6.186, 3.576, 11.419], [6.121, 2.127, 9.321], [5.448, 8.132, 11.62], [0.644, 2.512, 14.905], [7.583, 8.795, 6.124], [6.082, 9.27, 6.588], [3.501, 10.275, 13.736], [6.195, 8.994, 12.778], [8.935, 7.664, 9.63], [2.229, 6.995, 5.638], [1.292, 1.895, 10.94], [9.071, 9.065, 6.78], [2.196, 9.582, 5.354], [3.407, 3.236, 12.098], [1.453, 8.596, 7.678], [3.56, 4.339, 5.736], [7.373, 7.91, 9.881], [3.37, 10.364, 7.564], [9.736, 7.718, 11.076], [4.518, 7.212, 8.461], [3.714, 2.834, 6.423], [8.03, 1.745, 11.07], [9.036, 6.428, 16.214], [2.265, 2.058, 12.212], [7.172, 2.865, 10.331], [1.891, 2.528, 16.003], [0.503, 0.708, 10.149], [8.962, 0.372, 19.58], [3.457, 1.497, 5.493], [0.179, 9.617, 21.397], [3.683, 1.843, 21.605], [10.117, 3.472, 17.53], [1.903, 8.978, 19.777], [3.261, 0.535, 17.968], [7.182, 0.371, 22.985], [3.856, 3.026, 17.583], [7.178, 9.617, 21.398], [5.651, 9.414, 17.63], [7.477, 3.8, 17.692], [3.433, 7.927, 18.019], [5.43, 6.778, 23.416], [4.901, 5.787, 15.276], [3.681, 0.369, 22.984], [1.874, 7.157, 17.069], [7.168, 9.788, 19.215], [5.342, 7.123, 18.076], [1.93, 8.208, 21.881], [8.931, 2.961, 21.901], [8.929, 4.335, 23.37], [1.932, 1.521, 23.421], [0.01, 9.494, 19.296], [5.431, 8.208, 21.881], [8.96, 1.921, 18.261], [8.557, 4.292, 16.004], [5.278, 1.698, 18.287], [7.277, 4.863, 19.355], [3.686, 4.399, 19.03], [3.824, 9.53, 19.284], [7.18, 5.628, 22.995], [3.68, 5.628, 22.995], [5.481, 8.328, 19.8], [8.93, 6.777, 23.416], [5.429, 9.582, 23.348], [8.114, 8.88, 17.443], [1.928, 4.335, 23.37], [5.431, 2.96, 21.902], [1.776, 9.242, 16.42], [5.164, 5.474, 13.189], [1.987, 3.353, 19.769], [0.18, 5.627, 22.994], [6.093, 2.14, 13.744], [3.678, 4.368, 21.416], [0.181, 0.371, 22.984], [8.952, 3.176, 19.802], [7.172, 1.078, 18.05], [5.289, 5.63, 19.516], [0.179, 4.369, 21.414], [5.43, 4.336, 23.369], [7.181, 4.37, 21.415], [5.89, 7.413, 16.071], [0.181, 1.846, 21.605], [8.933, 9.58, 23.349], [1.929, 6.777, 23.414], [5.333, 0.377, 19.746], [3.68, 7.091, 21.599], [0.179, 7.091, 21.597], [8.931, 8.207, 21.881], [6.881, 7.912, 13.775], [1.83, 5.536, 18.332], [1.932, 2.96, 21.901], [8.931, 1.52, 23.423], [7.18, 7.091, 21.598], [7.182, 1.846, 21.606], [7.14, 5.104, 14.742], [7.252, 6.577, 18.281], [0.295, 4.402, 19.186], [5.433, 1.52, 23.423], [1.931, 9.582, 23.349], [5.425, 3.148, 19.67], [8.846, 8.34, 19.747], [3.676, 9.616, 21.396], [9.399, 8.836, 14.886], [3.741, 2.486, 15.847], [9.289, 5.726, 19.125], [0.782, 7.068, 15.2], [3.247, 0.71, 15.096], [0.053, 1.011, 15.422], [7.285, -0.021, 15.266], [9.059, 0.878, 13.321], [4.383, 5.501, 17.195], [6.752, 9.003, 16.279], [1.246, 6.734, 12.58], [2.049, 7.405, 13.951], [8.906, 7.271, 18.106], [10.155, 3.764, 14.916], [7.323, 6.25, 13.367], [5.066, 3.625, 12.919], [9.13, 0.041, 14.794], [8.001, 2.336, 15.653], [3.165, 6.724, 15.141], [0.165, 7.858, 17.95], [5.396, 1.687, 16.157], [1.79, 0.479, 16.71]]}, "run_times": ["melt and quench of 2 cells with the learned potential PET-MAD, 64 runs (166 atoms): 2,433 to 7,485 s each on 4 vCPUs (AMD EPYC, Intel Xeon).", "r²SCAN relaxation, 128 runs (166 atoms): 93 to 1,123 s each on 16 vCPUs (AMD EPYC, Intel Xeon).", "HSE06 single point, 4 runs (166 atoms): 483 to 681 s each on 16 vCPUs (AMD EPYC)."]}